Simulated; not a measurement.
{"material": "amorphous Zr₀.₉Ti₀.₁O₂ on 4H-SiC", "family": "amorphous insulators on GaN and silicon carbide", "design": {"channel": "4H-SiC", "host": "Zr", "guest": "Ti", "share": 0.1, "nitrogen": 0}, "what": "one periodic stack of amorphous Zr₀.₉Ti₀.₁O₂ and 4H-SiC(0001), with two interfaces", "formula": "Ti3Zr28C120H24O74Si120", "method": "Quenched from the melt with the learned potential PET-MAD, and partly relaxed in r²SCAN with the channel's inner planes held. The barriers use this stack's line-up, HSE06 edges for the channel, and dielectric-dependent PBE0 edges for the vibrating glass. The channel is two mirrored halves, whose backs are capped with hydrogen and face each other across a gap.", "check_against_measurements": {"summary": "Barriers for holes were compared with 18 photoemission values from three groups, mostly of simple oxides on GaN. A change of insulator within one group's values was 0.63 eV off, against 1.03 eV for predicting no change, but among the metal oxides alone it was hardly better than predicting no change. Barriers for electrons failed the same check (1.6 eV off, no better than no change), and oxynitrides, the interface's own dipole and the other properties are unchecked.", "properties": {"barrier for holes": {"bar": "missed, with an error in a change of 0.63 eV, where 0.5 was allowed and predicting no change gives 1.03", "least_change_taken_as_resolved": "0.65 eV"}}, "failed": {"barrier for electrons": "an error in a change of 1.63 eV, against a bar of 0.50 and 1.60 for predicting no change"}}, "known_limit": "Against 12 measured cases on GaN and SiC, ten of this method's conduction edges were within about 0.8 eV, as often high as low. MgO's was about 3 eV too low, and that of an oxide of Al and Ti 1.5 eV too high. So a change in the barrier for electrons between insulators was no better than predicting none.", "caveats": ["By our own rule, a cell is partly crystallised if its cations' strongest Bragg peak is over half a perfect crystal's. Glassy ones have 0.15 to 0.4 of it, and some lie between.", "The hybrid's gaps of these glasses can miss those of real films by about 2 eV either way. Silica's is 9.9 eV against a measured 8.9 (Afanas'ev and Stesmans, 2000), and MgO's barriers on GaN are 2.3 eV for holes and 0.1 for electrons, against a measured 1.2 and 2.8 (Supardan and colleagues, 2019)."], "quench_ps": 13.8, "partly_crystallised": false, "strongest_bragg_peak_of_the_cations": 0.317, "barriers_ev": {"electrons": 0.633, "holes": 1.757}, "r2scan_gap_at_one_k_point_ev": 2.466, "largest_force_left_ev_angstrom": 0.4, "structure_from_learned_potential": {"lattice_angstrom": [[9.228, 5.328, 0.0], [-9.228, 5.328, 0.0], [0.0, 0.0, 43.544]], "sites_fractional": [["Si", 0.001, 0.5035, 0.6284], ["Si", 0.1665, 0.8373, 0.6291], ["Si", 0.9992, 0.0028, 0.6296], ["Si", 0.1666, 0.3333, 0.6295], ["Si", 0.3318, 0.6728, 0.6301], ["Si", 0.3379, 0.1695, 0.6302], ["Si", 0.4985, 0.5039, 0.63], ["Si", 0.6661, 0.8343, 0.6302], ["Si", 0.5002, 0.0045, 0.6314], ["Si", 0.6707, 0.3391, 0.63], ["Si", 0.8345, 0.6705, 0.6295], ["Si", 0.8333, 0.171, 0.6296], ["C", 0.167, 0.6705, 0.6147], ["C", 0.3354, 0.0034, 0.6153], ["C", 0.169, 0.1679, 0.6155], ["C", 0.3316, 0.5037, 0.6158], ["C", 0.5006, 0.8376, 0.6161], ["C", 0.502, 0.3379, 0.6158], ["C", 0.6656, 0.6681, 0.6152], ["C", 0.8321, 0.0023, 0.6154], ["C", 0.6661, 0.1694, 0.6158], ["C", 0.8344, 0.5035, 0.6148], ["C", 0.0003, 0.8373, 0.6149], ["C", 0.0014, 0.3353, 0.615], ["Si", 0.1669, 0.6673, 0.5715], ["Si", 0.334, 0.0008, 0.5719], ["Si", 0.1671, 0.1665, 0.5718], ["Si", 0.3329, 0.5008, 0.5719], ["Si", 0.5002, 0.8344, 0.5721], ["Si", 0.5005, 0.3342, 0.572], ["Si", 0.6663, 0.6667, 0.5718], ["Si", 0.8328, 0.0001, 0.5719], ["Si", 0.6661, 0.1667, 0.572], ["Si", 0.8331, 0.5005, 0.5716], ["Si", 0.0001, 0.8342, 0.5716], ["Si", 0.0003, 0.3334, 0.5716], ["C", 0.1667, 0.5, 0.5572], ["C", 0.3333, 0.8333, 0.5572], ["C", 0.1667, 1.0, 0.5572], ["C", 0.3333, 0.3333, 0.5572], ["C", 0.5, 0.6667, 0.5572], ["C", 0.5, 0.1667, 0.5572], ["C", 0.6667, 0.5, 0.5572], ["C", 0.8333, 0.8333, 0.5572], ["C", 0.6667, 1.0, 0.5572], ["C", 0.8333, 0.3333, 0.5572], ["C", 0.0, 0.6667, 0.5572], ["C", 0.0, 0.1667, 0.5572], ["Si", 0.1667, 0.5, 0.5137], ["Si", 0.3333, 0.8333, 0.5137], ["Si", 0.1667, 1.0, 0.5137], ["Si", 0.3333, 0.3333, 0.5137], ["Si", 0.5, 0.6667, 0.5137], ["Si", 0.5, 0.1667, 0.5137], ["Si", 0.6667, 0.5, 0.5137], ["Si", 0.8333, 0.8333, 0.5137], ["Si", 0.6667, 1.0, 0.5137], ["Si", 0.8333, 0.3333, 0.5137], ["Si", 0.0, 0.6667, 0.5137], ["Si", 0.0, 0.1667, 0.5137], ["C", 0.1667, 0.6667, 0.4992], ["C", 0.3333, 0.0, 0.4992], ["C", 0.1667, 0.1667, 0.4992], ["C", 0.3333, 0.5, 0.4992], ["C", 0.5, 0.8333, 0.4992], ["C", 0.5, 0.3333, 0.4992], ["C", 0.6667, 0.6667, 0.4992], ["C", 0.8333, 0.0, 0.4992], ["C", 0.6667, 0.1667, 0.4992], ["C", 0.8333, 0.5, 0.4992], ["C", 0.0, 0.8333, 0.4992], ["C", 0.0, 0.3333, 0.4992], ["Si", 0.1667, 0.6667, 0.4559], ["Si", 0.3333, 0.0, 0.4559], ["Si", 0.1667, 0.1667, 0.4559], ["Si", 0.3333, 0.5, 0.4559], ["Si", 0.5, 0.8333, 0.4559], ["Si", 0.5, 0.3333, 0.4559], ["Si", 0.6667, 0.6667, 0.4559], ["Si", 0.8333, 0.0, 0.4559], ["Si", 0.6667, 0.1667, 0.4559], ["Si", 0.8333, 0.5, 0.4559], ["Si", 0.0, 0.8333, 0.4559], ["Si", 0.0, 0.3333, 0.4559], ["C", 1.0, 0.5, 0.4415], ["C", 0.1667, 0.8333, 0.4415], ["C", 0.0, 0.0, 0.4415], ["C", 0.1667, 0.3333, 0.4415], ["C", 0.3333, 0.6667, 0.4415], ["C", 0.3333, 0.1667, 0.4415], ["C", 0.5, 0.5, 0.4415], ["C", 0.6667, 0.8333, 0.4415], ["C", 0.5, 1.0, 0.4415], ["C", 0.6667, 0.3333, 0.4415], ["C", 0.8333, 0.6667, 0.4415], ["C", 0.8333, 0.1667, 0.4415], ["Si", 1.0, 0.5, 0.3981], ["Si", 0.1667, 0.8333, 0.3981], ["Si", 0.0, 0.0, 0.3981], ["Si", 0.1667, 0.3333, 0.3981], ["Si", 0.3333, 0.6667, 0.3981], ["Si", 0.3333, 0.1667, 0.3981], ["Si", 0.5, 0.5, 0.3981], ["Si", 0.6667, 0.8333, 0.3981], ["Si", 0.5, 1.0, 0.3981], ["Si", 0.6667, 0.3333, 0.3981], ["Si", 0.8333, 0.6667, 0.3981], ["Si", 0.8333, 0.1667, 0.3981], ["C", 0.1667, 0.6667, 0.3836], ["C", 0.3333, 0.0, 0.3836], ["C", 0.1667, 0.1667, 0.3836], ["C", 0.3333, 0.5, 0.3836], ["C", 0.5, 0.8333, 0.3836], ["C", 0.5, 0.3333, 0.3836], ["C", 0.6667, 0.6667, 0.3836], ["C", 0.8333, 0.0, 0.3836], ["C", 0.6667, 0.1667, 0.3836], ["C", 0.8333, 0.5, 0.3836], ["C", 0.0, 0.8333, 0.3836], ["C", 0.0, 0.3333, 0.3836], ["H", 0.1667, 0.6667, 0.359], ["H", 0.3333, 0.0, 0.359], ["H", 0.1667, 0.1667, 0.359], ["H", 0.3333, 0.5, 0.359], ["H", 0.5, 0.8333, 0.359], ["H", 0.5, 0.3333, 0.359], ["H", 0.6667, 0.6667, 0.359], ["H", 0.8333, 0.0, 0.359], ["H", 0.6667, 0.1667, 0.359], ["H", 0.8333, 0.5, 0.359], ["H", 0.0, 0.8333, 0.359], ["H", 0.0, 0.3333, 0.359], ["Si", 0.9999, 0.5034, 0.9996], ["Si", 0.168, 0.8382, 0.0008], ["Si", 0.0001, 0.0055, 0.0007], ["Si", 0.1661, 0.3343, 0.9993], ["Si", 0.3333, 0.6742, 0.0008], ["Si", 0.3312, 0.1703, 0.0008], ["Si", 0.5007, 0.5019, 0.0], ["Si", 0.6699, 0.8371, 0.9989], ["Si", 0.5008, 0.0069, 0.9997], ["Si", 0.6655, 0.3336, 0.9992], ["Si", 0.8336, 0.6667, 1.0], ["Si", 0.8313, 0.1689, 0.9987], ["C", 0.1656, 0.6698, 0.0148], ["C", 0.3344, 0.0045, 0.0148], ["C", 0.1656, 0.1697, 0.015], ["C", 0.3331, 0.5035, 0.0136], ["C", 0.5028, 0.8392, 0.0135], ["C", 0.5003, 0.3357, 0.0144], ["C", 0.6669, 0.6687, 0.014], ["C", 0.8333, 0.0038, 0.0143], ["C", 0.6671, 0.1698, 0.0144], ["C", 0.8321, 0.5002, 0.014], ["C", 0.9994, 0.8364, 0.0141], ["C", 0.9996, 0.3353, 0.0132], ["Si", 0.1663, 0.6669, 0.058], ["Si", 0.3338, 0.0009, 0.058], ["Si", 0.1663, 0.1672, 0.0581], ["Si", 0.3332, 0.5004, 0.0575], ["Si", 0.5009, 0.8346, 0.0574], ["Si", 0.5004, 0.3338, 0.0577], ["Si", 0.6666, 0.667, 0.0576], ["Si", 0.8331, 0.0007, 0.0576], ["Si", 0.6668, 0.1672, 0.0576], ["Si", 0.8328, 0.4997, 0.0576], ["Si", 0.9997, 0.8339, 0.0577], ["Si", 0.9998, 0.3334, 0.0572], ["C", 0.1667, 0.5, 0.0722], ["C", 0.3333, 0.8333, 0.0722], ["C", 0.1667, 1.0, 0.0722], ["C", 0.3333, 0.3333, 0.0722], ["C", 0.5, 0.6667, 0.0722], ["C", 0.5, 0.1667, 0.0722], ["C", 0.6667, 0.5, 0.0722], ["C", 0.8333, 0.8333, 0.0722], ["C", 0.6667, 1.0, 0.0722], ["C", 0.8333, 0.3333, 0.0722], ["C", 0.0, 0.6667, 0.0722], ["C", 0.0, 0.1667, 0.0722], ["Si", 0.1667, 0.5, 0.1156], ["Si", 0.3333, 0.8333, 0.1156], ["Si", 0.1667, 1.0, 0.1156], ["Si", 0.3333, 0.3333, 0.1156], ["Si", 0.5, 0.6667, 0.1156], ["Si", 0.5, 0.1667, 0.1156], ["Si", 0.6667, 0.5, 0.1156], ["Si", 0.8333, 0.8333, 0.1156], ["Si", 0.6667, 1.0, 0.1156], ["Si", 0.8333, 0.3333, 0.1156], ["Si", 0.0, 0.6667, 0.1156], ["Si", 0.0, 0.1667, 0.1156], ["C", 0.1667, 0.6667, 0.1301], ["C", 0.3333, 0.0, 0.1301], ["C", 0.1667, 0.1667, 0.1301], ["C", 0.3333, 0.5, 0.1301], ["C", 0.5, 0.8333, 0.1301], ["C", 0.5, 0.3333, 0.1301], ["C", 0.6667, 0.6667, 0.1301], ["C", 0.8333, 0.0, 0.1301], ["C", 0.6667, 0.1667, 0.1301], ["C", 0.8333, 0.5, 0.1301], ["C", 0.0, 0.8333, 0.1301], ["C", 0.0, 0.3333, 0.1301], ["Si", 0.1667, 0.6667, 0.1735], ["Si", 0.3333, 0.0, 0.1735], ["Si", 0.1667, 0.1667, 0.1735], ["Si", 0.3333, 0.5, 0.1735], ["Si", 0.5, 0.8333, 0.1735], ["Si", 0.5, 0.3333, 0.1735], ["Si", 0.6667, 0.6667, 0.1735], ["Si", 0.8333, 0.0, 0.1735], ["Si", 0.6667, 0.1667, 0.1735], ["Si", 0.8333, 0.5, 0.1735], ["Si", 0.0, 0.8333, 0.1735], ["Si", 0.0, 0.3333, 0.1735], ["C", 1.0, 0.5, 0.1878], ["C", 0.1667, 0.8333, 0.1878], ["C", 0.0, 0.0, 0.1878], ["C", 0.1667, 0.3333, 0.1878], ["C", 0.3333, 0.6667, 0.1878], ["C", 0.3333, 0.1667, 0.1878], ["C", 0.5, 0.5, 0.1878], ["C", 0.6667, 0.8333, 0.1878], ["C", 0.5, 1.0, 0.1878], ["C", 0.6667, 0.3333, 0.1878], ["C", 0.8333, 0.6667, 0.1878], ["C", 0.8333, 0.1667, 0.1878], ["Si", 1.0, 0.5, 0.2313], ["Si", 0.1667, 0.8333, 0.2313], ["Si", 0.0, 0.0, 0.2313], ["Si", 0.1667, 0.3333, 0.2313], ["Si", 0.3333, 0.6667, 0.2313], ["Si", 0.3333, 0.1667, 0.2313], ["Si", 0.5, 0.5, 0.2313], ["Si", 0.6667, 0.8333, 0.2313], ["Si", 0.5, 1.0, 0.2313], ["Si", 0.6667, 0.3333, 0.2313], ["Si", 0.8333, 0.6667, 0.2313], ["Si", 0.8333, 0.1667, 0.2313], ["C", 0.1667, 0.6667, 0.2458], ["C", 0.3333, 0.0, 0.2458], ["C", 0.1667, 0.1667, 0.2458], ["C", 0.3333, 0.5, 0.2458], ["C", 0.5, 0.8333, 0.2458], ["C", 0.5, 0.3333, 0.2458], ["C", 0.6667, 0.6667, 0.2458], ["C", 0.8333, 0.0, 0.2458], ["C", 0.6667, 0.1667, 0.2458], ["C", 0.8333, 0.5, 0.2458], ["C", 0.0, 0.8333, 0.2458], ["C", 0.0, 0.3333, 0.2458], ["H", 0.1667, 0.6667, 0.2704], ["H", 0.3333, 0.0, 0.2704], ["H", 0.1667, 0.1667, 0.2704], ["H", 0.3333, 0.5, 0.2704], ["H", 0.5, 0.8333, 0.2704], ["H", 0.5, 0.3333, 0.2704], ["H", 0.6667, 0.6667, 0.2704], ["H", 0.8333, 0.0, 0.2704], ["H", 0.6667, 0.1667, 0.2704], ["H", 0.8333, 0.5, 0.2704], ["H", 0.0, 0.8333, 0.2704], ["H", 0.0, 0.3333, 0.2704], ["O", 0.9998, 0.0139, 0.9624], ["O", 0.1639, 0.4805, 0.9094], ["Zr", 0.721, 0.4091, 0.8725], ["O", 0.3884, 0.8313, 0.8026], ["O", 0.6588, 0.8414, 0.7811], ["O", 0.2643, 0.9618, 0.8577], ["Zr", 0.8277, 0.9178, 0.8076], ["O", 0.8163, 0.1645, 0.9613], ["Zr", 0.8438, 0.8226, 0.9361], ["O", 0.3993, 0.0244, 0.7275], ["O", 0.4778, 0.5031, 0.668], ["O", 0.5476, 0.2562, 0.8425], ["O", 0.6599, 0.6876, 0.7217], ["Zr", 0.9723, 0.1652, 0.6976], ["O", 0.1733, 0.7532, 0.9048], ["O", 0.0291, 0.3565, 0.7215], ["O", 0.4346, 0.7949, 0.725], ["O", 0.074, 0.2089, 0.8906], ["O", 0.2538, 0.2939, 0.7849], ["O", 0.3161, 0.1044, 0.9108], ["O", 0.9992, 0.5111, 0.9622], ["O", 0.7295, 0.7734, 0.8994], ["O", 0.6532, 0.323, 0.9613], ["Zr", 0.0147, 0.7416, 0.753], ["Zr", 0.5945, 0.8262, 0.8835], ["O", 0.1851, 0.9112, 0.7728], ["O", 0.4104, 0.517, 0.8344], ["O", 0.7051, 0.5315, 0.8362], ["O", 0.8679, 0.0934, 0.8313], ["O", 0.6257, 0.1075, 0.7843], ["Zr", 0.0194, 0.5395, 0.9178], ["O", 0.5156, 0.539, 0.7806], ["O", 0.3716, 0.153, 0.7901], ["Zr", 0.5025, 0.3239, 0.9316], ["O", 0.8468, 0.354, 0.834], ["O", 0.4996, 0.0187, 0.9616], ["O", 0.4276, 0.6221, 0.8956], ["O", 0.9873, 0.0072, 0.6674], ["O", 0.176, 0.8424, 0.6662], ["Ti", 0.8704, 0.6478, 0.8168], ["O", 0.0004, 0.5047, 0.6655], ["O", 0.6124, 0.4668, 0.9002], ["O", 0.6187, 0.8134, 0.8393], ["O", 0.8518, 0.337, 0.8996], ["Zr", 0.1811, 0.3944, 0.7569], ["Zr", 0.7768, 0.3028, 0.7878], ["O", 0.9208, 0.8242, 0.8384], ["Zr", 0.4595, 0.3632, 0.8112], ["O", 0.1713, 0.2017, 0.7288], ["O", 0.6617, 0.8206, 0.668], ["O", 0.5722, 0.2117, 0.9], ["O", 0.0161, 0.0344, 0.7835], ["O", 0.6786, 0.3388, 0.6678], ["Ti", 0.1857, 0.1008, 0.7674], ["O", 0.1736, 0.3311, 0.9614], ["O", 0.031, 0.9314, 0.9083], ["O", 0.8369, 0.6683, 0.9623], ["O", 0.3564, 0.1826, 0.6683], ["Zr", 0.4802, 0.7037, 0.8027], ["O", 0.3331, 0.6818, 0.9631], ["O", 0.4955, 0.9248, 0.9085], ["O", 0.6896, 0.8404, 0.9615], ["O", 0.9911, 0.3444, 0.7826], ["O", 0.8379, 0.7254, 0.7816], ["Zr", 0.057, 0.8128, 0.8718], ["O", 0.3129, 0.254, 0.8527], ["Zr", 0.9187, 0.2238, 0.8654], ["O", 0.0232, 0.8848, 0.724], ["O", 0.1802, 0.8484, 0.9636], ["Zr", 0.321, 0.9221, 0.9291], ["Zr", 0.4129, 0.9907, 0.7766], ["O", 0.254, 0.5642, 0.7863], ["Zr", 0.5661, 0.1948, 0.7015], ["O", 0.4938, 0.0107, 0.6698], ["Ti", 0.3886, 0.1441, 0.8672], ["Zr", 0.2833, 0.4202, 0.8711], ["Zr", 0.6385, 0.5183, 0.7481], ["Zr", 0.8494, 0.8271, 0.6983], ["O", 0.7432, 0.2847, 0.7275], ["O", 0.8409, 0.1824, 0.6671], ["O", 0.4943, 0.4943, 0.9618], ["Zr", 0.1479, 0.1469, 0.9271], ["O", 0.8389, 0.9961, 0.7183], ["O", 0.761, 0.0539, 0.8934], ["O", 0.3235, 0.1764, 0.9634], ["O", 0.3377, 0.6915, 0.6682], ["O", 0.1678, 0.3151, 0.6675], ["Zr", 0.9265, 0.4655, 0.7071], ["Zr", 0.4915, 0.6847, 0.6993], ["O", 0.1167, 0.665, 0.7237], ["O", 0.8363, 0.5772, 0.7277], ["Zr", 0.6809, 0.1284, 0.9258], ["O", 0.5059, 0.3382, 0.7213], ["O", 0.945, 0.5597, 0.7861], ["Zr", 0.3335, 0.3258, 0.6961], ["O", 0.8394, 0.6828, 0.6664], ["O", 0.3289, 0.3483, 0.9138], ["O", 0.1111, 0.413, 0.8494], ["Zr", 0.081, 0.5184, 0.8137], ["O", 0.0456, 0.6675, 0.8375], ["Zr", 0.3369, 0.5293, 0.9371], ["O", 0.646, 0.3907, 0.7827], ["O", 0.3483, 0.494, 0.723], ["O", 0.9037, 0.6076, 0.8906], ["Zr", 0.2979, 0.8354, 0.7002]]}, "structure_after_r2scan": {"lattice_angstrom": [[9.228, 5.328, 0.0], [-9.228, 5.328, 0.0], [0.0, 0.0, 43.544]], "sites_fractional": [["Si", 0.003, 0.5026, 0.6273], ["Si", 0.1664, 0.8359, 0.6282], ["Si", 0.999, 0.9986, 0.6294], ["Si", 0.1661, 0.3312, 0.6288], ["Si", 0.3328, 0.6705, 0.6299], ["Si", 0.3386, 0.1678, 0.6295], ["Si", 0.4987, 0.503, 0.63], ["Si", 0.6656, 0.8316, 0.631], ["Si", 0.4999, 0.001, 0.6301], ["Si", 0.6725, 0.3371, 0.6303], ["Si", 0.8347, 0.6683, 0.6293], ["Si", 0.8344, 0.1708, 0.6294], ["C", 0.169, 0.6701, 0.6144], ["C", 0.3352, 0.0017, 0.6148], ["C", 0.1687, 0.1651, 0.6154], ["C", 0.3318, 0.5019, 0.6157], ["C", 0.5012, 0.8348, 0.616], ["C", 0.5036, 0.3373, 0.6161], ["C", 0.6662, 0.6669, 0.6155], ["C", 0.8322, 0.0007, 0.6162], ["C", 0.6666, 0.1678, 0.6155], ["C", 0.8348, 0.5019, 0.6147], ["C", 0.9999, 0.8347, 0.6145], ["C", 0.0018, 0.334, 0.6143], ["Si", 0.1675, 0.6673, 0.5713], ["Si", 0.3338, 0.0005, 0.5716], ["Si", 0.167, 0.1658, 0.5718], ["Si", 0.3328, 0.5006, 0.5719], ["Si", 0.5004, 0.8337, 0.5721], ["Si", 0.5011, 0.3343, 0.5721], ["Si", 0.6663, 0.6665, 0.572], ["Si", 0.8325, 0.9997, 0.5722], ["Si", 0.6664, 0.1667, 0.5719], ["Si", 0.8329, 0.5001, 0.5715], ["Si", 0.9999, 0.8337, 0.5714], ["Si", 0.0003, 0.3331, 0.5713], ["C", 0.1667, 0.5, 0.5572], ["C", 0.3333, 0.8333, 0.5572], ["C", 0.1667, 1.0, 0.5572], ["C", 0.3333, 0.3333, 0.5572], ["C", 0.5, 0.6667, 0.5572], ["C", 0.5, 0.1667, 0.5572], ["C", 0.6667, 0.5, 0.5572], ["C", 0.8333, 0.8333, 0.5572], ["C", 0.6667, 1.0, 0.5572], ["C", 0.8333, 0.3333, 0.5572], ["C", 0.0, 0.6667, 0.5572], ["C", 0.0, 0.1667, 0.5572], ["Si", 0.1667, 0.5, 0.5137], ["Si", 0.3333, 0.8333, 0.5137], ["Si", 0.1667, 1.0, 0.5137], ["Si", 0.3333, 0.3333, 0.5137], ["Si", 0.5, 0.6667, 0.5137], ["Si", 0.5, 0.1667, 0.5137], ["Si", 0.6667, 0.5, 0.5137], ["Si", 0.8333, 0.8333, 0.5137], ["Si", 0.6667, 1.0, 0.5137], ["Si", 0.8333, 0.3333, 0.5137], ["Si", 0.0, 0.6667, 0.5137], ["Si", 0.0, 0.1667, 0.5137], ["C", 0.1667, 0.6667, 0.4992], ["C", 0.3333, 0.0, 0.4992], ["C", 0.1667, 0.1667, 0.4992], ["C", 0.3333, 0.5, 0.4992], ["C", 0.5, 0.8333, 0.4992], ["C", 0.5, 0.3333, 0.4992], ["C", 0.6667, 0.6667, 0.4992], ["C", 0.8333, 0.0, 0.4992], ["C", 0.6667, 0.1667, 0.4992], ["C", 0.8333, 0.5, 0.4992], ["C", 0.0, 0.8333, 0.4992], ["C", 0.0, 0.3333, 0.4992], ["Si", 0.1667, 0.6667, 0.4559], ["Si", 0.3333, 0.0, 0.4559], ["Si", 0.1667, 0.1667, 0.4559], ["Si", 0.3333, 0.5, 0.4559], ["Si", 0.5, 0.8333, 0.4559], ["Si", 0.5, 0.3333, 0.4559], ["Si", 0.6667, 0.6667, 0.4559], ["Si", 0.8333, 0.0, 0.4559], ["Si", 0.6667, 0.1667, 0.4559], ["Si", 0.8333, 0.5, 0.4559], ["Si", 0.0, 0.8333, 0.4559], ["Si", 0.0, 0.3333, 0.4559], ["C", 1.0, 0.5, 0.4415], ["C", 0.1667, 0.8333, 0.4415], ["C", 0.0, 0.0, 0.4415], ["C", 0.1667, 0.3333, 0.4415], ["C", 0.3333, 0.6667, 0.4415], ["C", 0.3333, 0.1667, 0.4415], ["C", 0.5, 0.5, 0.4415], ["C", 0.6667, 0.8333, 0.4415], ["C", 0.5, 1.0, 0.4415], ["C", 0.6667, 0.3333, 0.4415], ["C", 0.8333, 0.6667, 0.4415], ["C", 0.8333, 0.1667, 0.4415], ["Si", 1.0, 0.5, 0.3981], ["Si", 0.1667, 0.8333, 0.3981], ["Si", 0.0, 0.0, 0.3981], ["Si", 0.1667, 0.3333, 0.3981], ["Si", 0.3333, 0.6667, 0.3981], ["Si", 0.3333, 0.1667, 0.3981], ["Si", 0.5, 0.5, 0.3981], ["Si", 0.6667, 0.8333, 0.3981], ["Si", 0.5, 1.0, 0.3981], ["Si", 0.6667, 0.3333, 0.3981], ["Si", 0.8333, 0.6667, 0.3981], ["Si", 0.8333, 0.1667, 0.3981], ["C", 0.1667, 0.6667, 0.3836], ["C", 0.3333, 0.0, 0.3836], ["C", 0.1667, 0.1667, 0.3836], ["C", 0.3333, 0.5, 0.3836], ["C", 0.5, 0.8333, 0.3836], ["C", 0.5, 0.3333, 0.3836], ["C", 0.6667, 0.6667, 0.3836], ["C", 0.8333, 0.0, 0.3836], ["C", 0.6667, 0.1667, 0.3836], ["C", 0.8333, 0.5, 0.3836], ["C", 0.0, 0.8333, 0.3836], ["C", 0.0, 0.3333, 0.3836], ["H", 0.1667, 0.6667, 0.359], ["H", 0.3333, 0.0, 0.359], ["H", 0.1667, 0.1667, 0.359], ["H", 0.3333, 0.5, 0.359], ["H", 0.5, 0.8333, 0.359], ["H", 0.5, 0.3333, 0.359], ["H", 0.6667, 0.6667, 0.359], ["H", 0.8333, 0.0, 0.359], ["H", 0.6667, 0.1667, 0.359], ["H", 0.8333, 0.5, 0.359], ["H", 0.0, 0.8333, 0.359], ["H", 0.0, 0.3333, 0.359], ["Si", 0.9975, 0.4971, 0.9992], ["Si", 0.1667, 0.834, 0.0], ["Si", 0.9992, 0.9987, 0.0], ["Si", 0.163, 0.3288, 0.0011], ["Si", 0.331, 0.665, 0.9992], ["Si", 0.3316, 0.1633, 0.001], ["Si", 0.4985, 0.4955, 0.9995], ["Si", 0.6672, 0.8335, 0.9988], ["Si", 0.4982, 0.9971, 0.9996], ["Si", 0.6658, 0.3336, 0.0005], ["Si", 0.8327, 0.6642, 0.0006], ["Si", 0.8314, 0.166, 0.9992], ["C", 0.1653, 0.6654, 0.0134], ["C", 0.3334, 0.9982, 0.0147], ["C", 0.165, 0.1635, 0.0148], ["C", 0.3323, 0.4991, 0.0138], ["C", 0.4991, 0.8307, 0.0134], ["C", 0.498, 0.331, 0.0148], ["C", 0.6646, 0.665, 0.0135], ["C", 0.833, 0.9997, 0.0138], ["C", 0.6647, 0.1648, 0.0139], ["C", 0.8334, 0.4988, 0.0145], ["C", 0.9998, 0.8328, 0.0143], ["C", 0.9975, 0.3313, 0.0142], ["Si", 0.1663, 0.6663, 0.0574], ["Si", 0.3337, 0.9997, 0.0579], ["Si", 0.166, 0.1657, 0.058], ["Si", 0.3334, 0.5003, 0.0575], ["Si", 0.4998, 0.8326, 0.0574], ["Si", 0.4995, 0.3329, 0.0579], ["Si", 0.6659, 0.6663, 0.0574], ["Si", 0.8333, 1.0, 0.0574], ["Si", 0.6661, 0.1661, 0.0575], ["Si", 0.8335, 0.4997, 0.0577], ["Si", 0.0001, 0.8334, 0.0577], ["Si", 0.999, 0.3328, 0.0576], ["C", 0.1667, 0.5, 0.0722], ["C", 0.3333, 0.8333, 0.0722], ["C", 0.1667, 1.0, 0.0722], ["C", 0.3333, 0.3333, 0.0722], ["C", 0.5, 0.6667, 0.0722], ["C", 0.5, 0.1667, 0.0722], ["C", 0.6667, 0.5, 0.0722], ["C", 0.8333, 0.8333, 0.0722], ["C", 0.6667, 1.0, 0.0722], ["C", 0.8333, 0.3333, 0.0722], ["C", 0.0, 0.6667, 0.0722], ["C", 0.0, 0.1667, 0.0722], ["Si", 0.1667, 0.5, 0.1156], ["Si", 0.3333, 0.8333, 0.1156], ["Si", 0.1667, 1.0, 0.1156], ["Si", 0.3333, 0.3333, 0.1156], ["Si", 0.5, 0.6667, 0.1156], ["Si", 0.5, 0.1667, 0.1156], ["Si", 0.6667, 0.5, 0.1156], ["Si", 0.8333, 0.8333, 0.1156], ["Si", 0.6667, 1.0, 0.1156], ["Si", 0.8333, 0.3333, 0.1156], ["Si", 0.0, 0.6667, 0.1156], ["Si", 0.0, 0.1667, 0.1156], ["C", 0.1667, 0.6667, 0.1301], ["C", 0.3333, 0.0, 0.1301], ["C", 0.1667, 0.1667, 0.1301], ["C", 0.3333, 0.5, 0.1301], ["C", 0.5, 0.8333, 0.1301], ["C", 0.5, 0.3333, 0.1301], ["C", 0.6667, 0.6667, 0.1301], ["C", 0.8333, 0.0, 0.1301], ["C", 0.6667, 0.1667, 0.1301], ["C", 0.8333, 0.5, 0.1301], ["C", 0.0, 0.8333, 0.1301], ["C", 0.0, 0.3333, 0.1301], ["Si", 0.1667, 0.6667, 0.1735], ["Si", 0.3333, 0.0, 0.1735], ["Si", 0.1667, 0.1667, 0.1735], ["Si", 0.3333, 0.5, 0.1735], ["Si", 0.5, 0.8333, 0.1735], ["Si", 0.5, 0.3333, 0.1735], ["Si", 0.6667, 0.6667, 0.1735], ["Si", 0.8333, 0.0, 0.1735], ["Si", 0.6667, 0.1667, 0.1735], ["Si", 0.8333, 0.5, 0.1735], ["Si", 0.0, 0.8333, 0.1735], ["Si", 0.0, 0.3333, 0.1735], ["C", 1.0, 0.5, 0.1878], ["C", 0.1667, 0.8333, 0.1878], ["C", 0.0, 0.0, 0.1878], ["C", 0.1667, 0.3333, 0.1878], ["C", 0.3333, 0.6667, 0.1878], ["C", 0.3333, 0.1667, 0.1878], ["C", 0.5, 0.5, 0.1878], ["C", 0.6667, 0.8333, 0.1878], ["C", 0.5, 1.0, 0.1878], ["C", 0.6667, 0.3333, 0.1878], ["C", 0.8333, 0.6667, 0.1878], ["C", 0.8333, 0.1667, 0.1878], ["Si", 1.0, 0.5, 0.2313], ["Si", 0.1667, 0.8333, 0.2313], ["Si", 0.0, 0.0, 0.2313], ["Si", 0.1667, 0.3333, 0.2313], ["Si", 0.3333, 0.6667, 0.2313], ["Si", 0.3333, 0.1667, 0.2313], ["Si", 0.5, 0.5, 0.2313], ["Si", 0.6667, 0.8333, 0.2313], ["Si", 0.5, 1.0, 0.2313], ["Si", 0.6667, 0.3333, 0.2313], ["Si", 0.8333, 0.6667, 0.2313], ["Si", 0.8333, 0.1667, 0.2313], ["C", 0.1667, 0.6667, 0.2458], ["C", 0.3333, 0.0, 0.2458], ["C", 0.1667, 0.1667, 0.2458], ["C", 0.3333, 0.5, 0.2458], ["C", 0.5, 0.8333, 0.2458], ["C", 0.5, 0.3333, 0.2458], ["C", 0.6667, 0.6667, 0.2458], ["C", 0.8333, 0.0, 0.2458], ["C", 0.6667, 0.1667, 0.2458], ["C", 0.8333, 0.5, 0.2458], ["C", 0.0, 0.8333, 0.2458], ["C", 0.0, 0.3333, 0.2458], ["H", 0.1667, 0.6667, 0.2704], ["H", 0.3333, 0.0, 0.2704], ["H", 0.1667, 0.1667, 0.2704], ["H", 0.3333, 0.5, 0.2704], ["H", 0.5, 0.8333, 0.2704], ["H", 0.5, 0.3333, 0.2704], ["H", 0.6667, 0.6667, 0.2704], ["H", 0.8333, 0.0, 0.2704], ["H", 0.6667, 0.1667, 0.2704], ["H", 0.8333, 0.5, 0.2704], ["H", 0.0, 0.8333, 0.2704], ["H", 0.0, 0.3333, 0.2704], ["O", 0.001, 0.995, 0.9613], ["O", 0.1355, 0.3974, 0.9075], ["Zr", 0.6838, 0.2974, 0.8701], ["O", 0.392, 0.777, 0.7993], ["O", 0.6468, 0.7575, 0.7821], ["O", 0.2005, 0.8677, 0.8552], ["Zr", 0.8092, 0.825, 0.8108], ["O", 0.8198, 0.1616, 0.9615], ["Zr", 0.8237, 0.8032, 0.934], ["O", 0.3701, 0.0021, 0.7234], ["O", 0.4772, 0.5038, 0.668], ["O", 0.5206, 0.1044, 0.852], ["O", 0.6594, 0.6706, 0.7208], ["Zr", 0.9726, 0.1521, 0.6961], ["O", 0.1386, 0.6664, 0.9064], ["O", 0.0081, 0.3332, 0.722], ["O", 0.4302, 0.794, 0.7279], ["O", 0.092, 0.1236, 0.889], ["O", 0.2269, 0.2195, 0.7808], ["O", 0.3145, 0.0212, 0.9089], ["O", 0.9948, 0.4902, 0.9617], ["O", 0.6874, 0.6699, 0.9043], ["O", 0.6608, 0.3396, 0.9634], ["Zr", 0.0031, 0.6834, 0.755], ["Zr", 0.5771, 0.7452, 0.884], ["O", 0.1876, 0.8419, 0.7717], ["O", 0.3819, 0.4447, 0.8326], ["O", 0.6397, 0.4148, 0.8339], ["O", 0.8469, 0.9991, 0.8359], ["O", 0.6177, 0.0571, 0.7801], ["Zr", 0.9844, 0.4442, 0.9176], ["O", 0.4766, 0.4682, 0.7779], ["O", 0.3621, 0.09, 0.7867], ["Zr", 0.5072, 0.2818, 0.9318], ["O", 0.8112, 0.3197, 0.8245], ["O", 0.4928, 0.9832, 0.9615], ["O", 0.3961, 0.5535, 0.893], ["O", 0.9873, 0.9937, 0.6676], ["O", 0.17, 0.8399, 0.6656], ["Ti", 0.8163, 0.5147, 0.8147], ["O", 0.009, 0.5061, 0.6642], ["O", 0.5566, 0.3611, 0.8901], ["O", 0.5975, 0.7326, 0.8401], ["O", 0.8384, 0.2356, 0.893], ["Zr", 0.1631, 0.3439, 0.756], ["Zr", 0.7677, 0.249, 0.7729], ["O", 0.859, 0.7024, 0.8407], ["Zr", 0.4353, 0.2955, 0.8062], ["O", 0.1598, 0.1878, 0.7232], ["O", 0.6568, 0.8141, 0.6689], ["O", 0.6008, 0.1721, 0.9133], ["O", 0.0117, 0.9433, 0.7899], ["O", 0.6861, 0.3339, 0.6684], ["Ti", 0.1675, 0.0231, 0.7673], ["O", 0.1625, 0.3226, 0.9639], ["O", 0.006, 0.856, 0.9077], ["O", 0.8329, 0.6698, 0.9633], ["O", 0.3604, 0.1799, 0.6677], ["Zr", 0.4569, 0.6324, 0.8033], ["O", 0.3256, 0.6603, 0.9601], ["O", 0.4878, 0.8575, 0.9075], ["O", 0.6803, 0.8465, 0.9608], ["O", 0.9703, 0.2638, 0.7815], ["O", 0.8129, 0.6402, 0.7822], ["Zr", 0.0075, 0.7106, 0.8719], ["O", 0.3134, 0.1888, 0.8477], ["Zr", 0.9224, 0.1233, 0.8708], ["O", 0.0201, 0.8609, 0.7308], ["O", 0.1805, 0.8463, 0.9624], ["Zr", 0.3044, 0.8243, 0.9304], ["Zr", 0.4122, 0.921, 0.7698], ["O", 0.2268, 0.498, 0.7887], ["Zr", 0.5356, 0.1705, 0.6988], ["O", 0.4916, 0.0032, 0.6681], ["Ti", 0.3407, 0.0454, 0.8644], ["Zr", 0.2719, 0.3452, 0.8706], ["Zr", 0.637, 0.5024, 0.7485], ["Zr", 0.8582, 0.8163, 0.7002], ["O", 0.7179, 0.2403, 0.725], ["O", 0.8463, 0.1891, 0.6671], ["O", 0.4861, 0.4794, 0.9615], ["Zr", 0.1596, 0.0647, 0.9276], ["O", 0.8404, 0.9818, 0.718], ["O", 0.7721, 0.9538, 0.9024], ["O", 0.327, 0.1558, 0.9631], ["O", 0.3387, 0.6866, 0.6687], ["O", 0.1649, 0.3107, 0.6666], ["Zr", 0.8986, 0.4258, 0.7013], ["Zr", 0.4925, 0.6818, 0.7009], ["O", 0.1026, 0.6356, 0.7202], ["O", 0.8269, 0.5427, 0.7253], ["Zr", 0.6725, 0.0441, 0.9296], ["O", 0.5011, 0.329, 0.7199], ["O", 0.9413, 0.4921, 0.7803], ["Zr", 0.3319, 0.3251, 0.6952], ["O", 0.8406, 0.6783, 0.6664], ["O", 0.315, 0.2885, 0.9164], ["O", 0.0834, 0.3134, 0.8485], ["Zr", 0.044, 0.4267, 0.8152], ["O", 0.0115, 0.5802, 0.8357], ["Zr", 0.3151, 0.473, 0.9371], ["O", 0.6431, 0.3494, 0.7788], ["O", 0.3395, 0.4856, 0.7229], ["O", 0.8655, 0.4977, 0.8893], ["Zr", 0.2724, 0.8069, 0.699]]}, "definitions": "The barrier for holes is the channel's valence edge less the insulator's, and that for electrons is the insulator's conduction edge less the channel's. By our own rule, the glass's valence edge passes over one filled level for every 20 anions, which in oxides usually puts it 0.2 to 0.7 eV under the highest, and with nitrogen can put it further. Its conduction edge passes over up to as many empty levels that are spread over fewer than ten atoms.", "run_times": ["r²SCAN and HSE06 on the channel's crystal (8 atoms): 8 s on 16 vCPUs (Intel Xeon).", "melt, quench and vibrations of the glass with PET-MAD, 6 runs (99 atoms): 1,673 to 2,534 s each on 4 vCPUs (AMD EPYC, Intel Xeon).", "r²SCAN relaxation of the glass in the DFT code, 6 runs (99 atoms): 88 to 442 s each on 16 vCPUs (AMD EPYC, Intel Xeon).", "levels of the glass in the DFT code, once with HSE06 and twice with dielectric-dependent PBE0, 6 runs (99 atoms): 208 to 513 s each on 16 vCPUs (AMD EPYC, Intel Xeon).", "melt and quench of the insulator on the channel with PET-MAD, 10 runs (273 atoms): 1,395 to 2,057 s each on 16 vCPUs (AMD EPYC).", "r²SCAN relaxation of the stack in the DFT code, 10 runs (369 atoms): 196 to 669 s each on 16 vCPUs (Intel Xeon)."]}